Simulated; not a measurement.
{"formula": "SrZnF4", "space_group": "Cmc2_1", "property": "spin–orbit splittings at the band edges", "method": {"name": "r²SCAN with spin–orbit coupling", "program": "dft", "known_error": "In our tests on 11 semiconductors with no atom heavier than tellurium, r²SCAN's split-off energies were typically 5% under the measured ones (in Carrier and Wei, arXiv:cond-mat/0403409), while its gaps are usually too narrow, and its spin splittings have had only one test against measurement (Sakano et al., arXiv:1205.3005)."}, "notes": ["The bands, and so the gap, were made self-consistent with spin–orbit coupling, with no atom moved.", "Coordinates of k are in the reciprocal axes of the conventional cell.", "The remaining notes are on the crystal's structure and ground state.", "The gap of a halide in r²SCAN is typically 25 to 35% too narrow, by our tests."], "values": {"r²SCAN_gap_without_the_coupling_eV": 5.14, "r²SCAN_gap_with_the_coupling_eV": 5.13, "valence_top_at": "near k = (0.5, 0, 0.17)", "conduction_bottom_at": "Γ", "valence_spin_splitting_meV": 0, "conduction_spin_splitting_meV": 0, "conduction_spin_splitting_coefficient_α_eV_Å": "under 0.05"}, "structure": {"cell": {"a": 4.013, "b": 14.542, "c": 5.621}, "sites": [["Sr", "4a", 0, 0.1598, 0], ["Zn", "4a", 0, 0.415, 0.0525], ["F", "4a", 0, 0.0856, 0.5807], ["F", "4a", 0, 0.2966, 0.2541], ["F", "4a", 0, 0.3338, 0.7694], ["F", "4a", 0, 0.4624, 0.4048]], "relaxed_in": "r²SCAN", "starting_structure": "a calculated one from the Alexandria database"}, "ground_state": {"method": "r²SCAN", "program": "dft", "energy_above_hull_meV_per_atom": 15, "magnetic_order": "none"}, "notes_on_the_results": {"notes": ["Without the coupling, neither edge is a threefold level that lies clear of the other bands, so no split-off energy is given.", "Spins at the valence edge: the band's two branches lie within 1 meV of each other. The edge is a valley away from the k-points at which time reversal makes them meet, so it has no linear coefficient.", "Spins at the conduction edge: the band's two branches lie within 1 meV of each other. Near Γ they have no splitting that is linear in k, or one with a coefficient under 0.05 eV Å."]}, "run_times": {"this_property": ["r²SCAN+SOC single point with band energies (12 atoms, 60 k-points, with a search for the band edges over many further k-points): 23 s on 16 vCPUs (AMD EPYC)."]}}